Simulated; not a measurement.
{"formula": "C21H44LiN3Si2", "space_group": "P1", "property": "spin–orbit splittings at the band edges", "method": {"name": "r²SCAN with spin–orbit coupling", "program": "dft", "known_error": "In our tests on 11 semiconductors with no atom heavier than tellurium, r²SCAN's split-off energies were typically 5% under the measured ones (in Carrier and Wei, arXiv:cond-mat/0403409), while its gaps are usually too narrow, and its spin splittings have had only one test against measurement (Sakano et al., arXiv:1205.3005)."}, "notes": ["The bands, and so the gap, were made self-consistent with spin–orbit coupling, with no atom moved.", "Coordinates of k are in the reciprocal axes of the conventional cell.", "The remaining notes are on the crystal's structure and ground state.", "In a crystal of molecules, the gap in r²SCAN+rVV10 was typically 35 to 45% narrower than by G₀W₀ in our tests."], "values": {"r²SCAN_gap_without_the_coupling_eV": 3.98, "r²SCAN_gap_with_the_coupling_eV": 3.98, "valence_top_at": "zone-boundary point k = (0, 0, 0.5)", "conduction_bottom_at": "Γ", "valence_spin_splitting_meV": 0, "valence_spin_splitting_coefficient_α_eV_Å": "under 0.05", "conduction_spin_splitting_meV": 0, "conduction_spin_splitting_coefficient_α_eV_Å": "under 0.05"}, "structure": {"cell": {"a": 7.536, "b": 8.944, "c": 10.313, "alpha": 111.68, "beta": 106.43, "gamma": 97.82}, "sites": [["Li", "1a", -0.0009, 0.005, -0.0017], ["Si", "1a", 0.0099, 0.2351, 0.2902], ["Si", "1a", 0.1956, 0.9578, 0.2863], ["C", "1a", 0.0176, 0.787, 0.2864], ["C", "1a", 0.105, 0.3203, 0.8451], ["C", "1a", 0.1517, 0.8293, 0.7887], ["C", "1a", 0.2066, 0.4332, 0.425], ["C", "1a", 0.2563, 0.2974, 0.9652], ["C", "1a", 0.2898, 0.1256, 0.903], ["C", "1a", 0.3424, 0.8434, 0.1833], ["C", "1a", 0.363, 0.0802, 0.488], ["C", "1a", 0.4993, 0.6263, 0.8648], ["C", "1a", 0.598, 0.486, 0.8327], ["C", "1a", 0.6465, 0.7953, 0.9332], ["C", "1a", 0.6629, 0.8413, 0.716], ["C", "1a", 0.708, 0.5011, 0.7331], ["C", "1a", 0.7894, 0.8587, 0.6267], ["C", "1a", 0.8477, 0.6969, 0.5697], ["C", "1a", 0.8499, 0.2923, 0.1476], ["C", "1a", 0.8543, 0.6717, 0.806], ["C", "1a", 0.8629, 0.1954, 0.4011], ["C", "1a", 0.9245, 0.1745, 0.7704], ["C", "1a", 0.9705, 0.0075, 0.7118], ["C", "1a", 0.9711, 0.683, 0.708], ["N", "1a", 0.0924, 0.0739, 0.2073], ["N", "1a", 0.1099, 0.9924, 0.837], ["N", "1a", 0.7657, 0.8129, 0.8454], ["H", "1a", 0.0185, 0.5686, 0.6753], ["H", "1a", 0.0394, 0.0055, 0.6296], ["H", "1a", 0.0709, 0.4389, 0.894], ["H", "1a", 0.0909, 0.7201, 0.3451], ["H", "1a", 0.1502, 0.5388, 0.4728], ["H", "1a", 0.1626, 0.3267, 0.7601], ["H", "1a", 0.2098, 0.3114, 0.0596], ["H", "1a", 0.2325, 0.8192, 0.7128], ["H", "1a", 0.2453, 0.8232, 0.8882], ["H", "1a", 0.2495, 0.7409, 0.0755], ["H", "1a", 0.2985, 0.4687, 0.3699], ["H", "1a", 0.2973, 0.4132, 0.5172], ["H", "1a", 0.2893, 0.1504, 0.557], ["H", "1a", 0.3558, 0.1145, 0.8179], ["H", "1a", 0.3925, 0.3927, 0.0099], ["H", "1a", 0.3887, 0.1067, 0.9926], ["H", "1a", 0.3892, 0.6078, 0.7605], ["H", "1a", 0.4175, -0.0027, 0.5359], ["H", "1a", 0.4298, 0.7876, 0.2469], ["H", "1a", 0.4393, 0.926, 0.1617], ["H", "1a", 0.4266, 0.6255, 0.9425], ["H", "1a", 0.4864, 0.1697, 0.4982], ["H", "1a", 0.4939, 0.3636, 0.7791], ["H", "1a", 0.5321, 0.7392, 0.6384], ["H", "1a", 0.5765, 0.8967, 0.9504], ["H", "1a", 0.6064, 0.4821, 0.6253], ["H", "1a", 0.6158, 0.9542, 0.7591], ["H", "1a", 0.6976, 0.4955, 0.9382], ["H", "1a", 0.7027, 0.8784, 0.5324], ["H", "1a", 0.7208, 0.5901, 0.502], ["H", "1a", 0.7446, 0.8179, 0.0438], ["H", "1a", 0.7387, 0.184, 0.0543], ["H", "1a", 0.7416, 0.0839, 0.3324], ["H", "1a", 0.7838, 0.4047, 0.7093], ["H", "1a", 0.7757, 0.3797, 0.2007], ["H", "1a", 0.8054, 0.3005, 0.4482], ["H", "1a", 0.82, 0.1821, 0.6765], ["H", "1a", 0.8545, 0.1793, 0.8511], ["H", "1a", 0.9301, 0.7004, 0.4985], ["H", "1a", 0.9317, 0.3549, 0.101], ["H", "1a", 0.9193, 0.8374, 0.3402], ["H", "1a", 0.9533, 0.6847, 0.9135], ["H", "1a", 0.9295, 0.6941, 0.1726], ["H", "1a", 0.9512, 0.1751, 0.4942]], "relaxed_in": "r²SCAN+rVV10", "starting_structure": "a measured one from the Crystallography Open Database"}, "ground_state": {"method": "r²SCAN+rVV10", "program": "dft", "energy_above_hull_meV_per_atom": 118, "magnetic_order": "none"}, "notes_on_the_results": {"notes": ["Without the coupling, neither edge is a threefold level that lies clear of the other bands, so no split-off energy is given.", "Spins at the valence edge: the band's two branches lie within 1 meV of each other. Near the zone-boundary point k = (0, 0, 0.5) they have no splitting that is linear in k, or one with a coefficient under 0.05 eV Å.", "Spins at the conduction edge: the band's two branches lie within 1 meV of each other. Near Γ they have no splitting that is linear in k, or one with a coefficient under 0.05 eV Å.", "The remaining notes are on the crystal's structure and ground state.", "Its volume ends 5% smaller than in the measured structure from which it began. The calculation leaves out thermal and zero-point expansion."]}, "run_times": {"this_property": ["r²SCAN single point, 2 runs (71 atoms): 18 s (3×3×3 k-mesh) and 1.9 min (80 k-points) on 16 vCPUs.", "r²SCAN single point with band energies, 2 runs (71 atoms, 3×3×3 k-mesh): 18 s (bands at 14 k-points) and 45 s (bands at 76 k-points) on 16 vCPUs (AMD EPYC).", "r²SCAN+SOC single point with band energies (71 atoms, 3×3×3 k-mesh, with a search for the band edges over many further k-points): 2.7 min on 16 vCPUs (AMD EPYC).", "Together these used 96 vCPU-minutes."]}}